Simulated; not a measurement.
{"formula": "CuAsCl", "space_group": "R-3m", "property": "refractive index and optical absorption", "method": {"name": "r²SCAN+rVV10 by independent particles, moved to HSE06's gap, without excitons, local fields, phonons or spin–orbit coupling", "program": "dft", "known_error": "In our tests on 54 crystals with direct gaps over 1.2 eV, it missed the refractive index measured below the gap by 3% on average, while Abbe numbers were about a quarter too high, and absorption near the edge was often only half the measured."}, "notes": ["The onsets share the error of HSE06's gap. In our tests on 80 compounds of Cu or Ag, HSE06 missed the measured gap by 0.35 eV on average, and was usually too narrow.", "Coordinates of k are in the reciprocal axes of the conventional cell.", "The remaining notes are on the crystal's structure and ground state.", "r²SCAN binds monovalent Cu in halides too weakly against divalent Cu and the metal, by 0.3 to 0.5 eV for each Cu atom in our tests against measurement. So it makes the real CuCl, CuBr and CuI unstable, and halides with less Cu too stable.", "r²SCAN+rVV10 puts Cu's and Ag's filled d levels too high, so such a compound's gap is typically 1 to 2 eV too narrow, and can close."], "caution": "Some of these results are doubtful; see the notes after them.", "structure": {"cell": {"a": 3.671, "c": 31.851}, "sites": [["Cu", "6c", 0, 0, 0.0738], ["As", "6c", 0, 0, 0.1456], ["Cl", "6c", 0, 0, 0.3791]], "relaxed_in": "r²SCAN+rVV10", "starting_structure": "a calculated one from the Alexandria database"}, "values": {"refractive_index_at_long_wavelengths": 2.99, "electronic_permittivity": 8.95, "refractive_index_at_589_nm": 2.84, "refractive_index_at_589_nm_by_polarisation": {"across c": 2.58, "along c": 3.31}, "birefringence_at_long_wavelengths": 0.162, "birefringence_at_589_nm": 0.731, "abbe_number": null, "onset_of_direct_absorption_at_1_per_μm_eV": 1.09, "onset_above_band_gap_eV": 0.26, "onset_of_direct_absorption_at_10_per_μm_eV": 1.66, "direct_absorption_at_589_nm_per_μm": 18, "efficiency_of_an_ideal_solar_cell_0.5_μm_thick_by_direct_absorption_percent": 22.3}, "ground_state": {"method": "r²SCAN+rVV10", "program": "dft", "energy_above_hull_meV_per_atom": 8, "magnetic_order": "none"}, "notes_on_the_results": {"notes": ["Every transition is moved up by 0.54 eV, which makes the least direct gap 0.83 eV, as in HSE06. That is also its band gap.", "The transition across r²SCAN+rVV10's least direct gap, at the zone-boundary point k = (0, 0, 1.5), is weak: its Kane energy 2|p|²/m is 0.27 eV, as a mean over polarisations (0.00 across c and 0.82 along c). The first transition at that point whose mean Kane energy is 1 eV or more lies 1.56 eV higher.", "Some polarisation reaches 1 per μm at 0.89 eV, and at 1.10 eV all of them do, a spread of 0.21 eV. By axis, it is first reached at 1.10 eV across c and 0.89 eV along c.", "Up to 8 eV, the mean ε₂, smoothed by 0.1 eV, has peaks of 6.1 at 1.9 eV, 10 at 4.4 eV, 5.8 at 6.3 eV and 6.2 at 7.6 eV.", "Light of 589 nm lies above the direct gap, so the index there is the real part of a complex one, which we haven't tested and which can change fast with the wavelength. The mean index doesn't rise from 656 nm to 486, where it is 3.24 and 3.17, so it has no Abbe number.", "Sunlight (AM1.5G) offers 52.9 mA/cm² above the band gap of 0.83 eV, of which a film 500 nm thick on a mirror, with no reflection at its front, absorbs 44.9. With only the radiative loss of a perfect absorber with that gap, a film's efficiency would be 22.3%. That is as uncertain as the absorption near the edge.", "The shift exceeds the gap that it corrects, so the strength of the absorption near the edge is uncertain. Local fields would lower the index and the absorption most for light polarised perpendicular to its layers. In our tests on four layered semiconductors, that index less the one within the layers was 0.2 to 0.6 too high, so a large birefringence may be half the real one, and a small one many times too small or of the wrong sign.", "The remaining notes are on the crystal's structure and ground state.", "The crystal's relaxation began in space group C2/m with 6 atoms in the primitive cell, and ended within 0.03 Å of the higher symmetry of space group R-3m.", "The crystal lies 8 meV per atom above another structure of this formula, one from our own calculations in space group P-3m1."]}, "run_times": {"this_property": ["HSE06 single point with band energies, 2 runs (6 atoms, 120 k-points): 21 s (bands at 2 k-points) and 24 s (bands at 5 k-points) on 16 vCPUs (AMD EPYC).", "HSE06 single point (6 atoms, 120 k-points): 12 s on 16 vCPUs (AMD EPYC).", "r²SCAN+rVV10 single point with independent-particle optics (6 atoms, 288 k-points, 144-point k-mesh for the optics, 66 bands, k·p interpolation between the k-points): 34 s on 4 vCPUs (AMD EPYC).", "r²SCAN+rVV10 single point with independent-particle optics (6 atoms, 288 k-points, 1 k-point for the optics, 9 empty bands): 17 s on 4 vCPUs (AMD EPYC).", "Together these used 19 vCPU-minutes."]}}